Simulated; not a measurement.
{"material": "amorphous SiO₂/largely crystalline HfO₂ with an oxide layer of 50% Dy and 50% Y", "family": "dipole layers between amorphous silica and largely crystalline hafnia", "design": {"dopant": "Dy", "codopant": "Y", "share": 50}, "added_cations_1e14_per_cm2": {"Dy": 3.63, "Y": 3.63}, "method": "Learned potentials made this structure. NEP89 quenched the two films, and PET-MAD relaxed them, and then, with every mass set to 25 u, melted the middle of the stack at 5000 K, held it at 3200 K for 4.5 ps, cooled it to 1400 K in 9 ps and then to 100 K, and relaxed it. r²SCAN in our DFT code at 500 eV (PAW, Γ point, dipole correction) then relaxed it for up to 12 steps, towards 0.12 eV/Å. Atoms tagged 0 stayed where the potentials put them, and those tagged 2 moved as one body. The undoped stacks' and crystalline oxides' values were calculated beforehand in our DFT code, with the same PAW files. A threshold shift is the vacuum step of a blank, which is the same stack with a layer of HfO₂, less this stack's. The learned potential is poor for open 4f shells, so it melted Y in place of Dy, and only the DFT relaxation tells the two apart. There Dy is trivalent, with its 4f electrons held in the core, so their levels are left out of the gap.", "check_against_measurements": "This method missed its check: for six elements, differences between mean shifts were 0.32 V off, where 0.25 was allowed and predicting no change gives 0.44. That supports a large change's direction, and not its size. The other quantities are unchecked. Measured with Dy alone, in other stacks: about −0.25 V from a 1 nm cap, of which an unknown share reached the interface (Van Elshocht et al., Journal of Vacuum Science and Technology B 27, 209, 2009). Measured with Y alone, in other stacks: −0.14 V for 0.1 nm of its oxide, and −0.22 V for 0.7 nm (Zheng et al., IEEE Transactions on Electron Devices, 2022).", "limits": "There is no silicon channel, gate metal or fixed charge, and the layer was put at the interface by hand. The potentials have no explicit long-range electrostatics. PET-MAD's energies favour large dipoles more than r²SCAN's do, so it probably exaggerates differences between layers. The slab's free faces can set its gap. The melt's height is fixed by an assumed volume for each oxide, which the added thickness mostly repeats.", "note": "This is one small glass. Its step scatters from glass to glass by 0.6 to 1.2 V, depending on the layer, so only the mean of many is a prediction. A state's shares are as our DFT code divides it among the atoms, and another division would give other shares.", "caution": "Some of these results are doubtful; see the notes after them.", "zero_of_the_shifts": "The blank only adds HfO₂ to HfO₂, which should shift nothing, yet its vacuum step lies 0.26 ± 0.05 V from that of the stack with no layer, for an unknown cause. So the zero of these shifts is unsure by about that much, and those from the blank were mostly more negative than the measured ones.", "threshold_shift_of_all_cells_V": {"mean": -0.301, "standard_error": 0.07, "cells": 128, "mean_from_the_stack_with_no_layer": -0.036}, "r2SCAN": {"vacuum_step_hafnia_less_silica_eV": -0.869, "slab_gap_eV": 4.084, "highest_filled_state_shares": {"O": 0.95, "Si": 0.0, "Hf": 0.04, "Dy": 0.0, "Y": 0.01}, "lowest_empty_state_shares": {"O": 0.43, "Si": 0.0, "Hf": 0.56, "Dy": 0.01, "Y": 0.0}, "threshold_shift_V": -0.138, "largest_force_left_eV_per_angstrom": 0.096, "dopants": {"Dy": {"effective_coordination_number": 5.29, "oxygen_bond_angstrom": 2.258, "share_of_its_oxygens_on_Si": 0.32, "share_of_its_oxygens_on_Hf": 0.68}, "Y": {"effective_coordination_number": 5.6, "oxygen_bond_angstrom": 2.291, "share_of_its_oxygens_on_Si": 0.43, "share_of_its_oxygens_on_Hf": 0.62}}, "Si_O_Si_bridges": 43, "oxygens_on_one_Si": 10, "O_O_bonds": 0}, "structure_from_the_learned_potentials": {"cell_angstrom": [10.5, 10.5, 29.0], "elements": "O Si O Si O O O O O O Si O Si O O O O Si O Si O O O Si O O Si O O O O Si Si Si O O Si O Si O O O O O O O Si Si Si O Si O Si Si O Si O O O O Si O Si Si O O O O O O Si O O Hf O O Hf Hf Hf Hf O Hf O O Hf O Hf Hf Hf Hf O Hf O O O Hf O O Hf Hf O O O O O O O O O O O Hf Hf O O O O O Hf O Hf Hf O Hf Hf O O O Hf O O O O O O O Hf O O O O O O O O O Dy Y O O O O O O Dy Y O Y O Dy Y O Dy O", "tags": "01110011101001001010010001100110000011100011000111010000011110111111101121121222211212222111122112211222212212121121222121121112222112111112121111111111111111111111", "positions_angstrom": [[3.092, 1.121, 7.51], [10.444, 7.478, 11.551], [5.015, 3.403, 15.073], [7.821, 9.223, 10.953], [2.183, 6.984, 5.718], [3.866, 6.94, 7.759], [1.823, 2.402, 9.279], [0.09, 6.284, 10.483], [3.068, 10.189, 11.959], [9.058, 6.115, 8.428], [1.757, 9.97, 11.094], [5.565, 9.463, 7.351], [1.804, 0.98, 8.475], [5.018, 6.016, 10.061], [3.583, 2.873, 5.696], [0.832, 9.074, 6.357], [0.882, 3.823, 11.37], [8.568, 6.41, 6.917], [1.945, 10.239, 9.494], [7.041, 9.083, 7.913], [3.903, 4.361, 7.993], [3.566, 3.197, 10.795], [1.005, 6.893, 8.03], [4.42, 4.039, 6.478], [9.868, 6.897, 6.028], [8.998, 8.176, 11.286], [9.776, 3.831, 11.835], [9.535, 0.22, 5.349], [8.294, 2.97, 7.978], [2.502, 5.236, 9.684], [8.413, 0.202, 10.971], [8.001, 0.454, 5.882], [0.483, 0.132, 6.084], [3.167, 1.306, 5.905], [6.786, 10.088, 5.144], [8.024, 4.979, 6.295], [4.399, 3.099, 12.14], [7.931, 7.866, 14.303], [2.108, 3.695, 10.218], [7.524, 7.674, 7.159], [7.779, 2.079, 5.703], [0.487, 0.898, 7.53], [7.103, 8.932, 9.527], [0.154, 4.264, 8.668], [7.997, 10.326, 7.411], [5.934, 3.531, 6.685], [3.774, 6.914, 6.115], [9.371, 3.317, 9.135], [3.41, 3.518, 14.771], [1.211, 8.456, 11.299], [7.532, 3.424, 6.627], [5.318, 4.468, 12.275], [3.947, 5.738, 8.866], [5.308, 9.598, 5.754], [4.627, 8.132, 5.403], [0.841, 7.464, 6.506], [4.285, 0.281, 5.337], [8.84, 4.075, 10.488], [5.538, 1.985, 12.43], [0.525, 0.415, 11.585], [9.684, 1.156, 11.135], [4.343, 5.45, 5.651], [0.083, 5.897, 8.93], [6.641, 8.02, 13.378], [9.124, 4.609, 13.08], [3.652, 6.581, 12.301], [3.239, 2.929, 13.265], [9.838, 1.875, 9.7], [9.364, 2.274, 12.273], [1.712, 0.873, 5.272], [5.009, 6.02, 11.733], [4.471, 0.356, 15.287], [3.828, 3.112, 21.85], [9.978, 9.58, 19.704], [2.785, 8.36, 15.323], [9.029, 8.358, 23.804], [1.347, 8.182, 16.97], [10.326, 3.107, 23.432], [2.414, 8.359, 22.331], [5.078, 3.107, 23.434], [6.549, 10.107, 22.042], [5.868, 5.552, 17.404], [7.914, 8.427, 20.124], [9.078, 6.606, 21.846], [3.179, 10.191, 19.493], [9.028, 1.36, 23.804], [10.325, 6.606, 23.432], [10.327, 10.106, 23.433], [7.663, 1.357, 22.328], [4.508, 8.958, 16.141], [2.837, 5.038, 14.876], [7.144, 3.073, 19.636], [7.568, 1.18, 20.245], [9.078, 10.106, 21.847], [3.78, 8.36, 23.807], [8.635, 3.311, 16.669], [4.096, 4.154, 17.729], [3.779, 4.864, 23.808], [2.413, 4.86, 22.332], [8.766, 6.527, 19.493], [8.766, 10.225, 18.36], [0.97, 4.858, 23.854], [3.779, 1.36, 23.807], [9.029, 4.859, 23.805], [1.3, 6.609, 22.043], [5.016, 9.453, 19.488], [9.079, 3.108, 21.846], [6.222, 8.356, 23.852], [3.03, 9.287, 17.591], [6.551, 3.107, 22.043], [1.029, 10.443, 18.95], [5.077, 10.106, 23.433], [3.497, 3.008, 19.347], [0.246, 9.698, 16.268], [6.221, 1.357, 23.855], [6.788, 3.506, 17.692], [1.3, 3.108, 22.045], [1.3, 10.109, 22.044], [7.664, 4.857, 22.329], [2.522, 1.465, 20.343], [2.412, 1.359, 22.333], [3.374, 6.567, 19.652], [2.52, 8.347, 20.229], [7.663, 8.358, 22.329], [6.826, 10.039, 19.248], [10.271, 7.872, 18.782], [5.336, 2.299, 19.456], [3.828, 10.109, 21.849], [5.076, 6.607, 23.432], [6.549, 6.607, 22.042], [3.829, 6.61, 21.848], [3.461, 1.293, 18.047], [6.395, 10.37, 17.276], [0.971, 8.358, 23.856], [7.512, 1.948, 15.41], [10.347, 5.263, 19.653], [0.13, 3.438, 19.893], [7.628, 4.902, 20.276], [2.612, 4.766, 20.222], [0.971, 1.357, 23.856], [5.202, 6.236, 19.12], [6.221, 4.856, 23.854], [7.774, 6.173, 17.873], [7.566, 4.724, 15.414], [6.748, 9.246, 12.202], [1.402, 3.087, 18.434], [2.221, 6.888, 13.867], [4.747, 0.047, 13.158], [2.301, 6.579, 17.978], [6.313, 6.744, 12.406], [0.134, 6.926, 13.045], [2.474, 2.703, 15.804], [5.292, 7.147, 16.458], [0.735, 6.755, 15.733], [1.415, 1.104, 16.981], [7.004, 3.415, 13.83], [5.364, 8.639, 14.163], [1.701, 4.782, 16.83], [9.063, 2.938, 18.799], [8.637, 0.016, 16.203], [5.218, 1.904, 16.77], [9.863, 1.714, 16.506], [9.27, 6.091, 14.779], [10.113, 4.501, 16.23]]}, "structure_after_r2SCAN": {"cell_angstrom": [10.5, 10.5, 29.0], "elements": "O Si O Si O O O O O O Si O Si O O O O Si O Si O O O Si O O Si O O O O Si Si Si O O Si O Si O O O O O O O Si Si Si O Si O Si Si O Si O O O O Si O Si Si O O O O O O Si O O Hf O O Hf Hf Hf Hf O Hf O O Hf O Hf Hf Hf Hf O Hf O O O Hf O O Hf Hf O O O O O O O O O O O Hf Hf O O O O O Hf O Hf Hf O Hf Hf O O O Hf O O O O O O O Hf O O O O O O O O O Dy Y O O O O O O Dy Y O Y O Dy Y O Dy O", "tags": "01110011101001001010010001100110000011100011000111010000011110111111101121121222211212222111122112211222212212121121222121121112222112111112121111111111111111111111", "positions_angstrom": [[3.092, 1.121, 7.51], [10.51, 7.467, 11.504], [5.165, 3.309, 14.867], [7.892, 9.231, 10.903], [2.183, 6.984, 5.718], [3.866, 6.94, 7.759], [1.832, 2.399, 9.271], [0.111, 6.24, 10.465], [3.093, 10.207, 11.902], [9.058, 6.115, 8.428], [1.784, 9.934, 11.058], [5.565, 9.463, 7.351], [1.804, 0.98, 8.475], [5.101, 5.987, 9.982], [3.583, 2.873, 5.696], [0.832, 9.074, 6.357], [0.973, 3.808, 11.344], [8.568, 6.41, 6.917], [1.945, 10.221, 9.46], [7.041, 9.083, 7.913], [3.903, 4.361, 7.993], [3.686, 3.194, 10.643], [1.005, 6.893, 8.03], [4.42, 4.039, 6.478], [9.868, 6.897, 6.028], [9.109, 8.229, 11.188], [9.869, 3.824, 11.788], [9.535, 0.22, 5.349], [8.294, 2.97, 7.978], [2.525, 5.248, 9.689], [8.404, 0.24, 10.934], [8.001, 0.454, 5.882], [0.483, 0.132, 6.084], [3.167, 1.306, 5.905], [6.786, 10.088, 5.144], [8.024, 4.979, 6.295], [4.541, 3.038, 11.976], [8.027, 7.88, 14.241], [2.189, 3.684, 10.19], [7.524, 7.674, 7.159], [7.779, 2.079, 5.703], [0.487, 0.898, 7.53], [7.122, 8.924, 9.513], [0.165, 4.256, 8.595], [7.997, 10.326, 7.411], [5.934, 3.531, 6.685], [3.774, 6.914, 6.115], [9.407, 3.302, 9.101], [3.56, 3.459, 14.594], [1.315, 8.394, 11.241], [7.532, 3.424, 6.627], [5.463, 4.403, 12.135], [3.947, 5.738, 8.866], [5.308, 9.598, 5.754], [4.627, 8.132, 5.403], [0.841, 7.464, 6.506], [4.285, 0.281, 5.337], [8.906, 4.056, 10.459], [5.656, 1.9, 12.228], [0.511, 0.327, 11.551], [9.715, 1.139, 11.093], [4.343, 5.45, 5.651], [0.084, 5.879, 8.908], [6.741, 7.968, 13.301], [9.221, 4.61, 13.015], [3.796, 6.526, 12.218], [3.37, 2.875, 13.087], [9.879, 1.859, 9.662], [9.438, 2.269, 12.231], [1.712, 0.873, 5.272], [5.15, 5.967, 11.652], [4.574, 0.281, 15.123], [4.069, 3.004, 21.592], [10.136, 9.507, 19.46], [2.948, 8.228, 15.179], [9.27, 8.25, 23.547], [1.506, 8.079, 16.81], [10.567, 2.999, 23.175], [2.656, 8.252, 22.074], [5.319, 3.0, 23.176], [6.79, 10.0, 21.784], [6.109, 5.441, 17.142], [8.12, 8.323, 19.872], [9.319, 6.499, 21.589], [3.367, 10.095, 19.259], [9.27, 1.252, 23.546], [10.567, 6.499, 23.174], [10.568, 9.999, 23.176], [7.904, 1.25, 22.071], [4.674, 8.884, 15.998], [3.006, 4.983, 14.714], [7.379, 2.954, 19.407], [7.812, 1.046, 19.986], [9.319, 9.998, 21.589], [4.021, 8.252, 23.55], [8.84, 3.152, 16.453], [4.349, 4.027, 17.492], [4.02, 4.756, 23.551], [2.654, 4.753, 22.075], [8.996, 6.421, 19.231], [8.919, 10.068, 18.073], [1.211, 4.75, 23.597], [4.02, 1.253, 23.549], [9.27, 4.751, 23.547], [1.542, 6.502, 21.786], [5.194, 9.309, 19.174], [9.32, 3.0, 21.588], [6.464, 8.249, 23.595], [3.138, 9.266, 17.367], [6.792, 2.999, 21.786], [1.181, 10.392, 18.739], [5.318, 9.999, 23.176], [3.737, 2.9, 19.093], [0.408, 9.566, 16.043], [6.463, 1.249, 23.597], [7.017, 3.397, 17.49], [1.541, 3.0, 21.787], [1.542, 10.002, 21.787], [7.905, 4.75, 22.071], [2.732, 1.373, 20.099], [2.654, 1.251, 22.075], [3.631, 6.457, 19.407], [2.748, 8.238, 19.977], [7.904, 8.25, 22.072], [7.007, 9.925, 18.983], [10.501, 7.794, 18.566], [5.569, 2.156, 19.225], [4.069, 10.001, 21.591], [5.318, 6.499, 23.175], [6.79, 6.499, 21.784], [4.07, 6.503, 21.591], [3.674, 1.202, 17.814], [6.552, 10.238, 17.013], [1.212, 8.25, 23.599], [7.666, 1.843, 15.195], [10.577, 5.142, 19.304], [0.372, 3.327, 19.638], [7.88, 4.796, 20.012], [2.837, 4.661, 19.965], [1.212, 1.249, 23.599], [5.459, 6.077, 18.89], [6.463, 4.749, 23.597], [8.031, 6.126, 17.59], [7.66, 4.646, 15.279], [6.832, 9.202, 12.145], [1.623, 2.958, 18.186], [2.31, 6.816, 13.735], [4.839, -0.011, 13.021], [2.559, 6.486, 17.748], [6.466, 6.679, 12.325], [0.173, 6.938, 13.002], [2.61, 2.644, 15.605], [5.494, 7.084, 16.301], [0.869, 6.636, 15.613], [1.624, 0.979, 16.732], [7.152, 3.35, 13.661], [5.424, 8.552, 14.027], [1.842, 4.693, 16.651], [9.298, 2.791, 18.567], [8.82, -0.142, 15.926], [5.43, 1.812, 16.547], [10.053, 1.57, 16.243], [9.363, 6.057, 14.731], [10.26, 4.386, 16.017]]}, "notes_on_the_results": {"known_limit": "Where our DFT code holds a lanthanide's 4f shell in the core, it uses pslibrary's PAW files with an added f projector. That projector was set by agreement with VASP, so a repeat in VASP isn't wholly independent. "}, "run_times": ["melt and quench of 2 cells with the learned potential PET-MAD, 64 runs (164 atoms): 2,441 to 5,552 s each on 4 vCPUs (AMD EPYC, Intel Xeon).", "r²SCAN relaxation in our DFT code, 128 runs (164 atoms): 108 to 2,228 s each on 16 vCPUs (AMD EPYC, Intel Xeon).", "HSE06 single point in our DFT code, 4 runs (164 atoms): 458 to 1,429 s each on 16 vCPUs (AMD EPYC, Intel Xeon)."]}